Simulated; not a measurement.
{"material": "amorphous Mg₀.₉B₀.₁O₀.₇₆N₀.₁₉ on Ge", "family": "amorphous insulators on silicon, germanium and other cubic channels", "design": {"channel": "Ge", "host": "Mg", "guest": "B", "share": 0.1, "nitrogen": 0.2}, "what": "one cell of amorphous Mg₀.₉B₀.₁O₀.₇₆N₀.₁₉", "formula": "Mg62B7N13O53", "method": "Quenched from the melt with the learned potential PET-MAD, which also gave the vibrations, and relaxed with its cell in r²SCAN (our DFT code). The gap with vibrations is from one snapshot, so its difference from the gap at rest is noisy. A gap is at Γ. It passes over one filled level for every 20 anions, and up to as many empty ones that are spread over fewer than ten atoms. The optical permittivity is from r²SCAN in VASP.", "check_against_measurements": {"summary": "This method failed its check, against internal photoemission from one group on 12 channels and photoemission from seven groups on silicon. Between channels, a change in the insulator's conduction edge over the channel's valence edge was 0.68 eV off (root mean square), where 0.5 was allowed and predicting no change gives 0.70. A change of insulator was 0.69 eV off for electrons, against 0.64, and 0.87 for holes, against 0.92. Without silica, both were about twice as far off as predicting no change. Against internal photoemission, the conduction edges of insulators other than silica lay 0.5 eV too low on silicon, on average, and 0.5 eV too high on germanium. Barriers for holes were 0.7 eV too high on average, and Al₂O₃'s and HfO₂'s on silicon 0.9 to 2.3 eV too high. Nine of the alloy channels weren't compared, SiGe among them. The channel's gap, which the barrier for electrons subtracts, is unchecked, as are the density, the permittivity and the bonds.", "properties": {}}, "caveats": ["By our own rule, a cell is partly crystallised if its cations' strongest Bragg peak is over half a perfect crystal's. Glassy ones have 0.15 to 0.4 of it, and some lie between.", "The hybrid's gaps of these glasses can miss those of real films by about 2 eV either way. Silica's is 9.9 eV against a measured 8.9 (Afanas'ev and Stesmans, 2000)."], "quench_ps": 13.8, "partly_crystallised": false, "density_g_cm3": 2.72, "optical_permittivity_zz": 3.199, "gap_ev": {"r2scan": 2.26, "hse06": 3.039, "dielectric_dependent_pbe0": 4.269, "dielectric_dependent_pbe0_with_vibrations": 3.939}, "cations": {"B": {"anions_around": 2.714, "median_bond_angstrom": 1.377}, "Mg": {"anions_around": 4.339, "median_bond_angstrom": 2.043}}, "largest_force_left_ev_angstrom": 0.04, "structure_from_learned_potential": {"lattice_angstrom": [[11.703, 0.0, 0.0], [0.0, 11.703, 0.0], [0.0, 0.0, 11.703]], "sites_fractional": [["Mg", 0.6092, 0.3109, 0.2976], ["O", 0.6976, 0.0456, 0.6559], ["Mg", 0.112, 0.6119, 0.8627], ["Mg", 0.8778, 0.0943, 0.7021], ["Mg", 0.459, 0.7384, 0.0306], ["Mg", 0.6557, 0.1895, 0.5602], ["O", 0.2408, 0.1682, 0.8675], ["N", 0.8931, 0.2808, 0.765], ["Mg", 0.098, 0.447, 0.4723], ["N", 0.1833, 0.9489, 0.0597], ["Mg", 0.4047, 0.1292, 0.4327], ["O", 0.099, 0.6177, 0.4877], ["Mg", 0.3271, 0.4119, 0.0046], ["Mg", 0.3263, 0.3645, 0.4486], ["B", 0.9608, 0.0177, 0.2699], ["O", 0.9444, 0.391, 0.4859], ["Mg", 0.575, 0.5012, 0.4265], ["Mg", 0.4095, 0.2064, 0.8587], ["Mg", 0.2179, 0.8407, 0.9222], ["O", 0.8794, 0.8234, 0.0025], ["Mg", 0.8399, 0.2908, 0.4022], ["Mg", 0.0494, 0.8172, 0.0768], ["O", 0.9776, 0.9077, 0.2279], ["O", 0.1492, 0.9423, 0.4166], ["Mg", 0.9768, 0.2701, 0.5974], ["Mg", 0.4723, 0.6826, 0.6118], ["O", 0.3585, 0.0509, 0.28], ["Mg", 0.5321, 0.4198, 0.7729], ["Mg", 0.9913, 0.5281, 0.2003], ["N", 0.4576, 0.0651, 0.7601], ["Mg", 0.1998, 0.6655, 0.6272], ["O", 0.9181, 0.9468, 0.6228], ["O", 0.038, 0.7153, 0.7244], ["N", 0.4319, 0.136, 0.0178], ["N", 0.3759, 0.5767, 0.046], ["Mg", 0.8504, 0.5117, 0.9783], ["O", 0.8696, 0.3422, 0.0082], ["Mg", 0.2004, 0.3433, 0.259], ["O", 0.6204, 0.6197, 0.5366], ["O", 0.536, 0.8331, 0.6553], ["O", 0.0699, 0.1353, 0.6056], ["Mg", 0.2334, 0.6579, 0.1219], ["O", 0.5411, 0.6194, 0.3055], ["O", 0.2429, 0.2236, 0.3885], ["N", 0.8345, 0.5462, 0.1415], ["O", 0.8279, 0.185, 0.5352], ["O", 0.6838, 0.9729, 0.1389], ["O", 0.5164, 0.5866, 0.758], ["Mg", 0.4405, 0.4654, 0.216], ["Mg", 0.8699, 0.7906, 0.5885], ["Mg", 0.9041, 0.6064, 0.7368], ["N", 0.7726, 0.4699, 0.7126], ["N", 0.7885, 0.7469, 0.7531], ["Mg", 0.5651, 0.0294, 0.0289], ["Mg", 0.2514, 0.6315, 0.391], ["Mg", 0.373, 0.6266, 0.8525], ["Mg", 0.2868, 0.062, 0.986], ["B", 0.9921, 0.6656, 0.4884], ["B", 0.0967, 0.8182, 0.726], ["Mg", 0.2154, 0.1994, 0.5662], ["O", 0.0878, 0.8871, 0.8188], ["Mg", 0.0523, 0.0631, 0.069], ["O", 0.5642, 0.297, 0.653], ["Mg", 0.8328, 0.1909, 0.9345], ["O", 0.039, 0.104, 0.2454], ["O", 0.7462, 0.8571, 0.4922], ["O", 0.6245, 0.9202, 0.8927], ["B", 0.4481, 0.2861, 0.6438], ["B", 0.8278, 0.3732, 0.7405], ["O", 0.6677, 0.1603, 0.9528], ["O", 0.7454, 0.7509, 0.2639], ["O", 0.9033, 0.622, 0.5539], ["Mg", 0.0717, 0.9775, 0.5641], ["Mg", 0.8615, 0.7126, 0.1421], ["O", 0.3859, 0.3299, 0.7336], ["Mg", 0.4029, 0.1845, 0.1781], ["Mg", 0.238, 0.4129, 0.7348], ["N", 0.6015, 0.4167, 0.1476], ["O", 0.3901, 0.2467, 0.5523], ["O", 0.1779, 0.3614, 0.5885], ["O", 0.886, 0.105, 0.0807], ["O", 0.8624, 0.0277, 0.3365], ["O", 0.1445, 0.7094, 0.9893], ["Mg", 0.7106, 0.7673, 0.9145], ["Mg", 0.4791, 0.8911, 0.8043], ["O", 0.3308, 0.7029, 0.5226], ["Mg", 0.0976, 0.8094, 0.314], ["O", 0.0773, 0.2119, 0.9855], ["Mg", 0.0008, 0.3594, 0.8981], ["Mg", 0.538, 0.007, 0.2858], ["N", 0.6271, 0.6801, 0.0362], ["Mg", 0.6697, 0.5883, 0.1902], ["Mg", 0.9558, 0.2558, 0.1484], ["Mg", 0.2792, 0.8691, 0.5014], ["Mg", 0.9155, 0.872, 0.8303], ["Mg", 0.6715, 0.6197, 0.6997], ["O", 0.3298, 0.3379, 0.1566], ["O", 0.4685, 0.3878, 0.3675], ["Mg", 0.4383, 0.7525, 0.2909], ["B", 0.1685, 0.242, 0.9167], ["O", 0.0509, 0.3774, 0.2097], ["Mg", 0.6396, 0.0741, 0.8109], ["Mg", 0.1881, 0.078, 0.3293], ["Mg", 0.6443, 0.7408, 0.4111], ["Mg", 0.8015, 0.9772, 0.0115], ["O", 0.0308, 0.6919, 0.1962], ["N", 0.2426, 0.577, 0.7615], ["Mg", 0.5448, 0.5184, 0.0124], ["Mg", 0.7514, 0.1144, 0.2017], ["O", 0.1641, 0.8418, 0.6331], ["Mg", 0.8475, 0.8513, 0.3455], ["O", 0.5271, 0.8607, 0.3807], ["Mg", 0.3085, 0.91, 0.1846], ["O", 0.9723, 0.7676, 0.4351], ["O", 0.4871, 0.3752, 0.9273], ["O", 0.9715, 0.5244, 0.8682], ["O", 0.4694, 0.8576, 0.1494], ["N", 0.3594, 0.0124, 0.5611], ["Mg", 0.565, 0.2687, 0.0399], ["O", 0.7032, 0.3904, 0.4282], ["O", 0.5755, 0.1664, 0.2137], ["N", 0.2654, 0.7543, 0.2705], ["B", 0.4032, 0.0416, 0.6625], ["O", 0.3772, 0.7961, 0.8912], ["O", 0.8507, 0.0305, 0.8549], ["Mg", 0.6935, 0.8784, 0.6866], ["Mg", 0.8024, 0.0198, 0.5048], ["Mg", 0.5388, 0.9457, 0.5242], ["O", 0.8093, 0.2641, 0.2443], ["O", 0.1802, 0.3601, 0.895], ["Mg", 0.6357, 0.817, 0.1539], ["Mg", 0.8051, 0.4796, 0.5313], ["O", 0.2295, 0.4713, 0.3657], ["O", 0.5743, 0.0934, 0.4422], ["Mg", 0.7707, 0.3886, 0.1432]]}, "structure_after_r2scan": {"lattice_angstrom": [[11.666, 0.032, -0.044], [0.032, 11.616, 0.185], [-0.044, 0.185, 11.773]], "sites_fractional": [["Mg", 0.6009, 0.3064, 0.2939], ["O", 0.6794, 0.0388, 0.6414], ["Mg", 0.1141, 0.6122, 0.866], ["Mg", 0.998, 0.0479, 0.7496], ["Mg", 0.4512, 0.739, 0.0382], ["Mg", 0.6533, 0.2001, 0.5359], ["O", 0.2348, 0.1676, 0.8579], ["N", 0.8969, 0.2881, 0.7711], ["Mg", 0.0939, 0.4437, 0.4827], ["N", 0.184, 0.9491, 0.0528], ["Mg", 0.3977, 0.1296, 0.435], ["O", 0.0964, 0.6169, 0.4952], ["Mg", 0.3226, 0.4135, 0.0036], ["Mg", 0.3217, 0.3657, 0.4529], ["B", 0.9644, 0.017, 0.2597], ["O", 0.9377, 0.3922, 0.4949], ["Mg", 0.5704, 0.5015, 0.4233], ["Mg", 0.4028, 0.2139, 0.8551], ["Mg", 0.2158, 0.8414, 0.9195], ["O", 0.8818, 0.809, 0.009], ["Mg", 0.8387, 0.299, 0.3973], ["Mg", 0.0519, 0.8158, 0.0809], ["O", 0.9798, 0.9054, 0.2197], ["O", 0.1506, 0.9393, 0.4066], ["Mg", 0.9485, 0.2531, 0.604], ["Mg", 0.477, 0.6863, 0.6073], ["O", 0.3531, 0.0516, 0.2765], ["Mg", 0.5456, 0.4199, 0.7739], ["Mg", 0.9917, 0.5213, 0.2129], ["N", 0.4405, 0.0669, 0.7545], ["Mg", 0.2062, 0.6636, 0.6241], ["O", 0.9348, 0.939, 0.6268], ["O", 0.03, 0.7276, 0.7476], ["N", 0.4344, 0.1363, 0.0087], ["N", 0.3702, 0.5755, 0.0541], ["Mg", 0.8574, 0.5191, 0.9912], ["O", 0.8646, 0.3453, 0.0097], ["Mg", 0.198, 0.34, 0.2613], ["O", 0.6285, 0.6152, 0.5358], ["O", 0.5392, 0.8328, 0.6586], ["O", 0.0686, 0.1303, 0.6181], ["Mg", 0.2255, 0.655, 0.1281], ["O", 0.5497, 0.6269, 0.3083], ["O", 0.24, 0.2215, 0.3941], ["N", 0.8333, 0.5451, 0.1547], ["O", 0.8211, 0.1863, 0.5197], ["O", 0.6888, 0.9732, 0.1199], ["O", 0.5152, 0.588, 0.7546], ["Mg", 0.4316, 0.4614, 0.2078], ["Mg", 0.8583, 0.793, 0.5953], ["Mg", 0.9012, 0.6058, 0.7429], ["N", 0.7622, 0.4715, 0.7204], ["N", 0.7861, 0.7467, 0.7618], ["Mg", 0.5774, 0.0355, 0.0032], ["Mg", 0.2465, 0.6282, 0.3915], ["Mg", 0.3756, 0.6301, 0.8491], ["Mg", 0.2931, 0.0562, 0.9736], ["B", 0.989, 0.6675, 0.4949], ["B", 0.0968, 0.8228, 0.7211], ["Mg", 0.2152, 0.1937, 0.5709], ["O", 0.0989, 0.9061, 0.8024], ["Mg", 0.0524, 0.0651, 0.0598], ["O", 0.5762, 0.2712, 0.6716], ["Mg", 0.8328, 0.1907, 0.9238], ["O", 0.0443, 0.1028, 0.2334], ["O", 0.7454, 0.8672, 0.4891], ["O", 0.6254, 0.9203, 0.8803], ["B", 0.4592, 0.2808, 0.6458], ["B", 0.8254, 0.3772, 0.7482], ["O", 0.6643, 0.1711, 0.9235], ["O", 0.7465, 0.7611, 0.2661], ["O", 0.9021, 0.6255, 0.5654], ["Mg", 0.0824, 0.9731, 0.5507], ["Mg", 0.8665, 0.7123, 0.1585], ["O", 0.3969, 0.3353, 0.7274], ["Mg", 0.4025, 0.1797, 0.1673], ["Mg", 0.2462, 0.4155, 0.7323], ["N", 0.5962, 0.4154, 0.1461], ["O", 0.4099, 0.2517, 0.5482], ["O", 0.1958, 0.3616, 0.5862], ["O", 0.8835, 0.1084, 0.0778], ["O", 0.869, 0.0303, 0.3265], ["O", 0.1416, 0.711, 0.9893], ["Mg", 0.7077, 0.7648, 0.922], ["Mg", 0.4744, 0.8945, 0.8001], ["O", 0.3343, 0.6983, 0.5181], ["Mg", 0.0954, 0.8056, 0.3149], ["O", 0.0722, 0.2126, 0.9724], ["Mg", 0.9977, 0.3621, 0.9019], ["Mg", 0.5255, 0.0061, 0.2873], ["N", 0.6191, 0.6815, 0.0399], ["Mg", 0.6655, 0.5871, 0.1893], ["Mg", 0.9495, 0.252, 0.1492], ["Mg", 0.2897, 0.8702, 0.4904], ["Mg", 0.9226, 0.8423, 0.8414], ["Mg", 0.67, 0.6273, 0.7031], ["O", 0.324, 0.3318, 0.1545], ["O", 0.4598, 0.3944, 0.3626], ["Mg", 0.4372, 0.7529, 0.2976], ["B", 0.1669, 0.2434, 0.9098], ["O", 0.0483, 0.3696, 0.2059], ["Mg", 0.6169, 0.1181, 0.771], ["Mg", 0.1887, 0.0803, 0.3243], ["Mg", 0.6461, 0.7415, 0.4087], ["Mg", 0.8187, 0.97, 0.0142], ["O", 0.0391, 0.6834, 0.1997], ["N", 0.2423, 0.5793, 0.764], ["Mg", 0.5405, 0.5207, 0.013], ["Mg", 0.75, 0.1097, 0.2003], ["O", 0.1605, 0.8297, 0.6245], ["Mg", 0.8445, 0.862, 0.3499], ["O", 0.5178, 0.861, 0.3943], ["Mg", 0.3043, 0.9096, 0.1832], ["O", 0.9674, 0.7664, 0.4329], ["O", 0.4827, 0.3826, 0.9255], ["O", 0.9717, 0.5283, 0.8761], ["O", 0.4679, 0.8572, 0.1578], ["N", 0.3203, 0.0285, 0.5649], ["Mg", 0.5654, 0.2693, 0.0321], ["O", 0.6915, 0.3802, 0.4364], ["O", 0.5751, 0.1628, 0.2065], ["N", 0.2639, 0.7542, 0.2719], ["B", 0.38, 0.0463, 0.6606], ["O", 0.3758, 0.7987, 0.8929], ["O", 0.888, 0.015, 0.8669], ["Mg", 0.6878, 0.891, 0.7259], ["Mg", 0.8144, 0.0233, 0.5371], ["Mg", 0.5799, 0.946, 0.5258], ["O", 0.8039, 0.2622, 0.2447], ["O", 0.1862, 0.3618, 0.8944], ["Mg", 0.6347, 0.8201, 0.1511], ["Mg", 0.7928, 0.4818, 0.5387], ["O", 0.2165, 0.4697, 0.3642], ["O", 0.5637, 0.0964, 0.4335], ["Mg", 0.7656, 0.3873, 0.1421]]}, "run_times": ["r²SCAN and HSE06 on the channel's crystal in our DFT code (8 atoms): 44 s on 16 vCPUs (Intel Xeon).", "melt, quench and vibrations of the glass with PET-MAD, 6 runs (135 atoms): 2,347 to 3,292 s each on 4 vCPUs (AMD EPYC, Intel Xeon).", "r²SCAN relaxation of the glass in our DFT code, 6 runs (135 atoms): 125 to 458 s each on 16 vCPUs (AMD EPYC, Intel Xeon).", "levels of the glass in our DFT code, once with HSE06 and twice with dielectric-dependent PBE0, 6 runs (135 atoms): 341 to 858 s each on 16 vCPUs (AMD EPYC, Intel Xeon).", "melt and quench of the insulator on the channel with PET-MAD, 10 runs (271 atoms): 1,318 to 2,472 s each on 16 vCPUs (AMD EPYC).", "r²SCAN relaxation of the stack in our DFT code, 10 runs (271 atoms): 247 to 940 s each on 16 vCPUs (AMD EPYC, Intel Xeon)."]}